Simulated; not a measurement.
{"material": "amorphous SiO₂/largely crystalline HfO₂ with an oxide layer of 75% Zr and 25% Pm", "family": "dipole layers between amorphous silica and largely crystalline hafnia", "design": {"dopant": "Zr", "codopant": "Pm", "share": 25}, "added_cations_1e14_per_cm2": {"Pm": 1.81, "Zr": 5.44}, "method": "Learned potentials made this structure. NEP89 quenched the two films, and PET-MAD relaxed them, and then, with every mass set to 25 u, melted the middle of the stack at 5000 K, held it at 3200 K for 4.5 ps, cooled it to 1400 K in 9 ps and then to 100 K, and relaxed it. r²SCAN in our DFT code at 500 eV (PAW, Γ point, dipole correction) then relaxed it for up to 12 steps, towards 0.12 eV/Å. Atoms tagged 0 stayed where the potentials put them, and those tagged 2 moved as one body. The undoped stacks' and crystalline oxides' values were calculated beforehand in our DFT code, with the same PAW files. A threshold shift is the vacuum step of a blank, which is the same stack with a layer of HfO₂, less this stack's. The learned potential is poor for open 4f shells, so it melted La in place of Pm, and only the DFT relaxation tells the two apart. There Pm is trivalent, with its 4f electrons held in the core, so their levels are left out of the gap.", "check_against_measurements": "This method missed its check: for six elements, differences between mean shifts were 0.32 V off, where 0.25 was allowed and predicting no change gives 0.44. That supports a large change's direction, and not its size. The other quantities are unchecked. No measured shift was compared for Pm. No measured shift was compared for Zr.", "limits": "There is no silicon channel, gate metal or fixed charge, and the layer was put at the interface by hand. The potentials have no explicit long-range electrostatics. PET-MAD's energies favour large dipoles more than r²SCAN's do, so it probably exaggerates differences between layers. The slab's free faces can set its gap. The melt's height is fixed by an assumed volume for each oxide, which the added thickness mostly repeats.", "note": "This is one small glass. Its step scatters from glass to glass by 0.6 to 1.2 V, depending on the layer, so only the mean of many is a prediction. A state's shares are as our DFT code divides it among the atoms, and another division would give other shares.", "caution": "Some of these results are doubtful; see the notes after them.", "zero_of_the_shifts": "The blank only adds HfO₂ to HfO₂, which should shift nothing, yet its vacuum step lies 0.26 ± 0.05 V from that of the stack with no layer, for an unknown cause. So the zero of these shifts is unsure by about that much, and those from the blank were mostly more negative than the measured ones. This layer's mean shift is negative from the blank and positive from the stack with no layer, so the calculation doesn't show which way it moves a threshold.", "threshold_shift_of_all_cells_V": {"mean": -0.224, "standard_error": 0.069, "cells": 126, "mean_from_the_stack_with_no_layer": 0.037}, "r2SCAN": {"vacuum_step_hafnia_less_silica_eV": -1.679, "slab_gap_eV": 4.36, "highest_filled_state_shares": {"Si": 0.02, "O": 0.95, "Hf": 0.01, "Pm": 0.01, "Zr": 0.01}, "lowest_empty_state_shares": {"Si": 0.02, "O": 0.35, "Hf": 0.04, "Pm": 0.01, "Zr": 0.58}, "threshold_shift_V": 0.063, "largest_force_left_eV_per_angstrom": 0.074, "dopants": {"Pm": {"effective_coordination_number": 5.0, "oxygen_bond_angstrom": 2.369, "share_of_its_oxygens_on_Si": 0.45, "share_of_its_oxygens_on_Hf": 0.55}, "Zr": {"effective_coordination_number": 5.26, "oxygen_bond_angstrom": 2.068, "share_of_its_oxygens_on_Si": 0.38, "share_of_its_oxygens_on_Hf": 0.54}}, "Si_O_Si_bridges": 42, "oxygens_on_one_Si": 12, "O_O_bonds": 0}, "structure_from_the_learned_potentials": {"cell_angstrom": [10.5, 10.5, 29.0], "elements": "Si O Si O O O O O O Si O O O O Si Si O Si O Si O O O O Si O Si Si O O Si O O Si Si Si O O O Si O Si O O O Si Si Si Si O O O O O O O O O O O Si Si O O Si O O Si O O O O Hf O O O O O O O O O O O Hf Hf Hf O Hf O O O O O Hf Hf O O Hf O Hf O O O Hf O O O O Hf Hf O O Hf O O O O Hf Hf O O Hf Hf O O Hf O O Hf O O O Hf Hf O O O Hf O Hf O Hf O O O O Pm O Zr Zr Zr O O Zr Zr Pm O O Zr O O O O O O O", "tags": "11101010110010101110000110000110000010011010110111100110111000100001110011112122211211121222111221212222121122212221211121121112211112211221222211111111111111111111111", "positions_angstrom": [[6.188, 10.071, 10.917], [0.208, 0.679, 10.385], [1.434, 7.555, 10.274], [9.895, 1.526, 6.183], [5.45, 3.491, 12.588], [2.95, 8.216, 5.461], [1.361, 7.32, 11.856], [3.954, 6.67, 8.886], [8.188, 3.469, 13.089], [0.242, 0.48, 12.01], [7.539, 0.433, 5.415], [5.524, 9.154, 5.386], [2.11, 4.168, 12.628], [8.316, 4.594, 7.827], [1.208, 8.313, 13.145], [4.426, 3.384, 8.709], [2.379, 1.782, 15.206], [7.223, 4.597, 9.003], [1.706, 2.668, 10.493], [0.412, 2.685, 6.726], [1.203, 8.597, 7.372], [1.874, 0.763, 8.351], [1.94, 2.366, 6.31], [6.996, 6.105, 9.507], [6.921, 6.553, 11.054], [10.326, 4.081, 6.161], [7.068, 9.426, 5.856], [8.041, 10.284, 8.456], [0.317, 2.795, 8.355], [5.184, 9.012, 10.148], [3.847, 1.506, 14.517], [9.375, 7.399, 7.407], [2.1, 6.208, 6.955], [9.219, 7.242, 5.789], [4.06, 9.236, 6.116], [2.875, 1.327, 7.161], [4.529, 0.151, 15.198], [3.12, 4.274, 8.381], [8.546, 5.795, 5.464], [8.553, 4.195, 11.706], [7.639, 8.005, 11.004], [1.636, 7.568, 6.183], [8.094, 5.757, 11.914], [5.764, 4.244, 8.356], [7.76, 3.744, 10.308], [4.805, 2.3, 11.7], [8.265, 1.59, 6.292], [4.093, 8.296, 9.16], [1.049, 3.286, 11.864], [4.346, 3.088, 10.326], [7.525, 10.282, 9.975], [0.289, 7.352, 5.256], [3.415, 0.221, 6.117], [10.153, 4.037, 11.467], [2.648, 8.567, 9.89], [9.588, 9.929, 8.12], [5.48, 6.501, 11.72], [5.554, 1.048, 11.002], [1.303, 9.852, 12.571], [7.849, 1.303, 7.87], [10.303, 8.498, 8.17], [2.657, 5.803, 8.43], [1.56, 6.094, 9.578], [7.112, 9.356, 7.488], [8.732, 4.411, 6.283], [4.313, 8.902, 7.667], [8.168, 8.371, 5.255], [1.005, 1.716, 9.385], [3.87, 1.529, 12.876], [0.031, 8.165, 9.74], [4.19, 2.051, 7.806], [7.878, 3.098, 5.79], [4.309, 9.509, 17.404], [5.832, 5.521, 14.58], [0.874, 5.849, 20.113], [9.208, 3.483, 18.567], [0.782, 4.293, 23.744], [10.157, 8.149, 13.699], [4.283, 4.294, 23.744], [0.783, 9.542, 23.745], [9.535, 1.884, 21.735], [4.291, 0.972, 20.167], [9.295, 10.488, 12.528], [7.783, 9.541, 23.744], [7.79, 10.048, 17.987], [2.932, 3.458, 16.379], [5.948, 7.11, 19.609], [4.284, 9.542, 23.744], [2.477, 7.059, 19.504], [6.034, 9.859, 21.925], [6.032, 1.886, 21.735], [9.534, 9.859, 21.924], [0.553, 9.842, 16.125], [8.149, 6.708, 16.339], [0.555, 4.604, 18.428], [2.532, 8.392, 23.315], [4.28, 7.102, 23.682], [0.432, 6.932, 16.049], [9.534, 3.142, 23.317], [9.689, 0.752, 17.99], [4.284, 5.727, 22.214], [7.785, 4.293, 23.745], [7.786, 7.1, 23.685], [4.285, 1.852, 23.692], [9.36, 7.384, 19.58], [2.533, 4.611, 21.926], [9.543, 5.92, 18.26], [2.647, 0.333, 18.03], [9.534, 4.606, 21.922], [6.034, 3.142, 23.318], [9.534, 8.391, 23.316], [0.752, 8.336, 19.68], [0.783, 7.1, 23.689], [4.285, 0.48, 22.219], [2.528, 7.138, 21.731], [4.225, 6.089, 20.114], [0.784, 1.851, 23.69], [4.587, 8.522, 19.09], [7.732, 4.813, 17.897], [0.857, 9.736, 18.183], [2.535, 1.889, 21.736], [7.83, 0.903, 19.916], [9.726, 1.924, 19.629], [2.533, 3.144, 23.319], [0.827, 0.561, 19.993], [2.408, 8.338, 17.743], [2.579, 1.762, 19.505], [6.035, 4.61, 21.926], [6.034, 7.135, 21.733], [6.019, 1.857, 19.555], [7.733, 6.013, 20.066], [9.477, 8.667, 17.884], [0.969, 3.082, 19.697], [7.785, 0.477, 22.217], [0.783, 5.729, 22.215], [6.348, 9.054, 16.727], [0.948, 3.374, 16.788], [7.783, 1.85, 23.687], [0.785, 0.479, 22.218], [6.5, 3.58, 18.918], [7.786, 5.726, 22.215], [9.537, 7.135, 21.733], [6.033, 8.392, 23.315], [2.534, 9.863, 21.927], [5.939, 0.55, 18.034], [4.311, 7.877, 16.108], [6.081, 6.17, 17.799], [10.373, 1.393, 15.595], [2.24, 5.725, 17.931], [6.664, 3.53, 14.416], [8.403, 8.707, 12.619], [6.565, 10.213, 14.805], [6.976, 1.528, 14.53], [3.079, 5.198, 15.409], [6.236, 6.966, 15.882], [9.456, 8.165, 15.798], [3.928, 5.482, 13.021], [7.523, 8.294, 14.396], [6.556, 9.793, 12.527], [2.391, 6.963, 16.078], [0.583, 1.912, 12.738], [7.543, 8.535, 19.4], [4.605, 2.836, 15.16], [3.486, 2.992, 18.238], [2.333, 7.785, 14.147], [8.385, 10.261, 15.948], [7.576, 3.911, 16.172]]}, "structure_after_r2SCAN": {"cell_angstrom": [10.5, 10.5, 29.0], "elements": "Si O Si O O O O O O Si O O O O Si Si O Si O Si O O O O Si O Si Si O O Si O O Si Si Si O O O Si O Si O O O Si Si Si Si O O O O O O O O O O O Si Si O O Si O O Si O O O O Hf O O O O O O O O O O O Hf Hf Hf O Hf O O O O O Hf Hf O O Hf O Hf O O O Hf O O O O Hf Hf O O Hf O O O O Hf Hf O O Hf Hf O O Hf O O Hf O O O Hf Hf O O O Hf O Hf O Hf O O O O Pm O Zr Zr Zr O O Zr Zr Pm O O Zr O O O O O O O", "tags": "11101010110010101110000110000110000010011010110111100110111000100001110011112122211211121222111221212222121122212221211121121112211112211221222211111111111111111111111", "positions_angstrom": [[6.183, 10.074, 10.852], [0.094, 0.751, 10.325], [1.441, 7.552, 10.237], [9.895, 1.526, 6.183], [5.508, 3.486, 12.477], [2.95, 8.216, 5.461], [1.438, 7.32, 11.813], [3.954, 6.67, 8.886], [8.288, 3.509, 12.997], [0.184, 0.552, 11.936], [7.539, 0.433, 5.415], [5.524, 9.154, 5.386], [2.167, 4.154, 12.575], [8.316, 4.594, 7.827], [1.268, 8.418, 13.001], [4.426, 3.384, 8.709], [2.431, 1.812, 15.053], [7.22, 4.596, 8.98], [1.739, 2.616, 10.484], [0.412, 2.685, 6.726], [1.203, 8.597, 7.372], [1.874, 0.763, 8.351], [1.94, 2.366, 6.31], [6.993, 6.113, 9.434], [6.934, 6.572, 10.968], [10.326, 4.081, 6.161], [7.068, 9.426, 5.856], [8.041, 10.284, 8.456], [0.317, 2.795, 8.355], [5.18, 9.013, 10.116], [3.908, 1.523, 14.412], [9.375, 7.399, 7.407], [2.1, 6.208, 6.955], [9.219, 7.242, 5.789], [4.06, 9.236, 6.116], [2.875, 1.327, 7.161], [4.595, 0.178, 15.086], [3.12, 4.274, 8.381], [8.546, 5.795, 5.464], [8.622, 4.249, 11.619], [7.639, 8.023, 10.865], [1.636, 7.568, 6.183], [8.14, 5.807, 11.822], [5.764, 4.244, 8.356], [7.778, 3.76, 10.278], [4.836, 2.284, 11.623], [8.265, 1.59, 6.292], [4.087, 8.294, 9.144], [1.079, 3.313, 11.813], [4.324, 3.108, 10.311], [7.554, 10.298, 9.976], [0.289, 7.352, 5.256], [3.415, 0.221, 6.117], [10.222, 4.106, 11.37], [2.636, 8.578, 9.843], [9.588, 9.929, 8.12], [5.501, 6.52, 11.635], [5.569, 1.058, 10.889], [1.297, 9.933, 12.377], [7.849, 1.303, 7.87], [10.303, 8.498, 8.17], [2.657, 5.803, 8.43], [1.541, 6.09, 9.552], [7.112, 9.356, 7.488], [8.732, 4.411, 6.283], [4.313, 8.902, 7.667], [8.168, 8.371, 5.255], [0.999, 1.719, 9.363], [3.909, 1.52, 12.777], [0.024, 8.169, 9.746], [4.19, 2.051, 7.806], [7.878, 3.098, 5.79], [4.425, 9.58, 17.119], [5.896, 5.494, 14.401], [1.028, 5.877, 19.802], [9.312, 3.588, 18.359], [0.911, 4.352, 23.417], [10.215, 8.194, 13.507], [4.412, 4.352, 23.418], [0.912, 9.601, 23.418], [9.664, 1.942, 21.408], [4.419, 1.02, 19.842], [9.269, 10.546, 12.504], [7.912, 9.6, 23.417], [7.909, 10.126, 17.704], [2.984, 3.591, 16.131], [6.057, 7.198, 19.299], [4.414, 9.6, 23.418], [2.607, 7.076, 19.183], [6.163, 9.918, 21.598], [6.161, 1.945, 21.408], [9.664, 9.917, 21.597], [0.673, 9.846, 15.841], [8.234, 6.702, 16.117], [0.652, 4.658, 18.135], [2.662, 8.45, 22.988], [4.409, 7.16, 23.355], [0.538, 6.952, 15.792], [9.663, 3.201, 22.99], [9.854, 0.851, 17.643], [4.413, 5.785, 21.888], [7.915, 4.351, 23.418], [7.915, 7.159, 23.358], [4.414, 1.911, 23.365], [9.468, 7.462, 19.281], [2.662, 4.67, 21.599], [9.684, 6.008, 17.974], [2.763, 0.375, 17.724], [9.664, 4.665, 21.595], [6.163, 3.2, 22.991], [9.664, 8.45, 22.989], [0.872, 8.365, 19.367], [0.913, 7.159, 23.362], [4.414, 0.538, 21.892], [2.657, 7.196, 21.404], [4.348, 6.141, 19.796], [0.914, 1.91, 23.364], [4.711, 8.61, 18.822], [7.854, 4.904, 17.657], [0.983, 9.776, 17.88], [2.664, 1.948, 21.41], [7.958, 0.964, 19.574], [9.858, 1.98, 19.308], [2.663, 3.202, 22.992], [0.948, 0.601, 19.681], [2.538, 8.371, 17.467], [2.703, 1.805, 19.188], [6.164, 4.668, 21.6], [6.164, 7.193, 21.406], [6.136, 1.927, 19.232], [7.855, 6.075, 19.75], [9.577, 8.751, 17.614], [1.095, 3.118, 19.367], [7.914, 0.535, 21.89], [0.912, 5.787, 21.888], [6.477, 9.085, 16.511], [0.998, 3.433, 16.484], [7.913, 1.909, 23.36], [0.914, 0.538, 21.891], [6.602, 3.669, 18.67], [7.915, 5.784, 21.888], [9.666, 7.193, 21.406], [6.163, 8.45, 22.988], [2.664, 9.922, 21.601], [6.071, 0.649, 17.694], [4.448, 7.928, 15.837], [6.168, 6.219, 17.531], [10.556, 1.42, 15.348], [2.384, 5.718, 17.605], [6.763, 3.547, 14.295], [8.454, 8.718, 12.45], [6.649, 10.232, 14.611], [6.911, 1.552, 14.29], [3.178, 5.293, 15.079], [6.324, 6.999, 15.617], [9.542, 8.155, 15.569], [4.083, 5.312, 12.869], [7.603, 8.264, 14.206], [6.563, 9.779, 12.439], [2.502, 7.046, 15.79], [0.539, 1.964, 12.709], [7.662, 8.61, 19.128], [4.642, 2.884, 15.007], [3.594, 3.049, 17.944], [2.428, 8.056, 14.015], [8.485, 10.322, 15.664], [7.73, 3.888, 15.992]]}, "notes_on_the_results": {"known_limit": "Where our DFT code holds a lanthanide's 4f shell in the core, it uses pslibrary's PAW files with an added f projector. That projector was set by agreement with VASP, so a repeat in VASP isn't wholly independent. "}, "run_times": ["melt and quench of 2 cells with the learned potential PET-MAD, 64 runs (167 atoms): 2,367 to 5,759 s each on 4 vCPUs (AMD EPYC, Intel Xeon).", "r²SCAN relaxation in our DFT code, 127 runs (167 atoms): 127 to 958 s each on 16 vCPUs (AMD EPYC, Intel Xeon).", "HSE06 single point in our DFT code, 4 runs (167 atoms): 510 to 1,216 s each on 16 vCPUs (AMD EPYC, Intel Xeon)."]}